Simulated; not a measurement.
{"formula": "MnMoN2", "space_group": "Pbcm", "property": "a calculation that gave no result", "of": {"calculation": "magnetocrystalline anisotropy", "settings": {"functional": "r2SCAN", "self-consistent": false}}, "method": {"name": "magnetocrystalline anisotropy, for the crystal as relaxed in r²SCAN", "program": "dft"}, "notes": ["The remaining notes are on the crystal's structure and ground state.", "r²SCAN can choose the wrong magnetic order, or give one to a crystal that really has none."], "caution": "The crystal's structure or ground state is in some doubt; see the notes after the results.", "structure": {"cell": {"a": 2.896, "b": 5.037, "c": 11.014}, "sites": [["Mn", "4c", 0.2117, 0.25, 0], ["Mo", "4d", 0.2504, 0.2491, 0.25], ["N", "8e", 0.2526, 0.5838, 0.6319]], "relaxed_in": "r²SCAN", "starting_structure": "a calculated one from the Materials Project"}, "ground_state": {"method": "r²SCAN", "program": "dft", "energy_above_hull_meV_per_atom": 0, "magnetic_order": "antiferromagnetic"}, "notes_on_the_results": {"notes": ["The anisotropy is not settled, since spin–orbit coupling cants the spins or mixes the levels too strongly for second variation to hold. Second variation gives K = 0.145 MJ/m³, which isn't given as a value. Spin–orbit coupling is added to the collinear state by second variation. In r²SCAN the spin moments within atomic spheres are Mn ±3.81, Mo ±0.09 μB. Without spin–orbit coupling, and on a rough k-mesh, the gap is about 0.6 eV. The finest k-mesh has 512 points, with 177 empty bands and a smearing of 0.05 eV.", "The remaining notes are on the crystal's structure and ground state.", "The crystal's relaxation began in space group P6_3/mmc with 8 atoms in the primitive cell, and didn't keep that symmetry.", "A non-collinear magnetic order, of which none was calculated, is likely to be lower.", "Without a U, the gap in r²SCAN of a compound with moments on an open d shell can be several times too narrow."]}, "run_times": {"this_calculation": ["r²SCAN single point with force-theorem magnetic anisotropy, 2 runs (32 atoms, 64 k-points, spin-polarised): 2.9 min and 5.8 min (512-point k-mesh for the non-self-consistent bands) on 16 vCPUs (AMD EPYC).", "pymatgen, Ewald sums of magnetic dipoles: 1 s on 4 vCPUs (AMD EPYC).", "Together these used 2.3 vCPU-hours."]}}